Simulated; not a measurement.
{"material": "amorphous Al₀.₅Si₀.₅N₁.₁₇ on monolayer MoTe₂", "family": "amorphous insulators on monolayer channels", "design": {"channel": "MoTe2", "host": "Al", "guest": "Si", "share": 0.5, "nitrogen": 1}, "what": "one periodic stack of amorphous Al₀.₅Si₀.₅N₁.₁₇ and monolayer MoTe₂, with two interfaces", "formula": "Al43Mo12H8N103Si43Te24", "method": "A stack is periodic, with one perfect trigonal prismatic sheet of 12 formula units between the two faces of a film of the insulator. The film was melted and quenched alone by the learned potential PET-MAD, with every mass set to 25 u, and four hydrogens on each face, which extra anions balance (two H₂O in an oxide). Restraints kept it within 21 Å, the anions apart, and each hydrogen on an anion near its face. That potential, with D3's dispersion, laid the sheet on the film and set the stack's height. Then r²SCAN+rVV10 relaxed its atoms for up to about eight steps at Γ, and r²SCAN at one other k-point lined up the sheet and the film's middle by the potentials at their atoms. The insulator's edges are medians over 5 cells of the glass alone, which PET-MAD quenched and r²SCAN relaxed. They are from PBE0 with 1/ε∞ of exact exchange, in one snapshot of PET-MAD's zero-point and 300 K vibrations. The sheet is cut from the 2H crystal, as r²SCAN+rVV10 relaxes that. Its edges are the free sheet's in HSE06, each moved as spin–orbit coupling moves r²SCAN's. The code is our DFT code, but for the crystal, the spin–orbit shifts and the glass's ε∞, which are VASP's. VASP is version 6.6.1, in our patched build r9 for the channel, and its unpatched build for the permittivity. Stacks and cells of the glass are tested by their structures, with limits of our own, and those that fail are left out of the means. A stack fails if its film flew apart in the melt, if its film is polarised, if it holds a molecule of N₂, or if it partly crystallised. A cell of the glass fails for either of the last two reasons, and also counts as partly crystallised if neighbouring cations' bond-order vectors q₆ overlap by over 0.5 on average. One with a bond between two anions is also run in r²SCAN on 2×2×2 k-points, and fails unless it has a gap of at least 0.5 eV there. Any that fail several tests are counted under only one. The method's own check against measurements was made without these tests. A film counts as polarised if its ions' formal charges, such as −2 for O, add up to a dipole of over 15 e Å, or if its potential varies by over 1 eV with depth. That potential is r²SCAN's at the atoms, less the bulk glass's, averaged over each of six layers 3 Å deep, and without the part that the two surfaces share in the median of this design's films.", "check_against_measurements": {"summary": "This method failed its check, against 20 barriers for holes by photoemission on MoS₂ and WS₂ of one or more layers. A change of insulator was 1.31 eV off (root mean square), where 0.5 was allowed and predicting no change gives 1.28. The values were 1.0 eV off, and the worst, one each of TiO₂ and ZnO, 2.5 eV. Three changes of channel on silica were 0.95 eV off, against 0.57. Six conduction edges by internal photoemission were from 0.4 eV too low to 1.4 eV too high. These figures are from before hydrogen was tethered to the anions in the melt. The channel's gap, which the barrier for electrons subtracts, is unchecked, as are the density, the permittivity and the bonds.", "properties": {}}, "caveats": ["A stack has a gap if r²SCAN gives it over 0.3 eV at its one k-point. The others are averaged in, and the mean is unsound if they are the majority.", "By our own rule, a cell is partly crystallised if its cations' strongest Bragg peak is over half a perfect crystal's. Glassy ones have 0.15 to 0.4 of it, and some lie between.", "The hybrid's gaps of these glasses can miss those of real films by about 2 eV either way. Silica's is 9.9 eV against a measured 8.9 (Afanas'ev and Stesmans, 2000).", "The quick quench leaves defects in some films, such as molecules of water, or silicon with under four anions."], "caution": "Some of these results are doubtful; see the notes after them.", "this_stack": {"electron_barrier_ev": 1.553, "hole_barrier_ev": 1.337, "r2scan_gap_at_one_k_point_ev": 1.209}, "mean_of_all_stacks": {"electron_barrier_ev": 1.534, "hole_barrier_ev": 1.356, "percent_with_a_gap": 75.0}, "stacks_in_the_mean": "8 of 16", "partly_crystallised": false, "strongest_bragg_peak_of_the_cations": 0.178, "closest_pair_across_without_hydrogen": {"atoms": "Te–N", "angstrom": 3.09}, "hydrogens_on_no_anion": 0, "oxygens_with_two_or_more_hydrogens": 0, "silicons_with_under_four_anions": 5, "quench_ps": 14.4, "structure_from_learned_potential": {"lattice_angstrom": [[12.271, 0.0, 0.0], [-6.135, 10.627, 0.0], [0.0, 0.0, 26.835]], "sites_fractional": [["Mo", 0.1721, 0.689, 0.0636], ["Te", 0.839, 0.3592, 0.9929], ["Te", 0.8367, 0.3541, 0.1288], ["Mo", 0.3381, 0.0225, 0.0629], ["Te", 0.0036, 0.6869, 0.9979], ["Te", 0.0043, 0.6884, 0.1303], ["Mo", 0.1712, 0.1907, 0.0634], ["Te", 0.8397, 0.8547, 0.9952], ["Te", 0.8369, 0.8572, 0.1296], ["Mo", 0.3388, 0.5236, 0.0625], ["Te", 0.0072, 0.1904, 0.9946], ["Te", 0.0037, 0.1902, 0.1294], ["Mo", 0.5064, 0.8566, 0.0621], ["Te", 0.172, 0.5239, 0.9954], ["Te", 0.1705, 0.5204, 0.1293], ["Mo", 0.5045, 0.3558, 0.0622], ["Te", 0.1702, 0.0238, 0.997], ["Te", 0.1717, 0.0233, 0.1301], ["Mo", 0.6718, 0.69, 0.0624], ["Te", 0.3372, 0.3555, 0.9957], ["Te", 0.3394, 0.3577, 0.1297], ["Mo", 0.8408, 0.024, 0.061], ["Te", 0.5055, 0.6891, 0.9953], ["Te", 0.5057, 0.6908, 0.1296], ["Mo", 0.6722, 0.1937, 0.0594], ["Te", 0.3388, 0.8546, 0.9966], ["Te", 0.3406, 0.8567, 0.1298], ["Mo", 0.8369, 0.5212, 0.063], ["Te", 0.5011, 0.1884, 0.9942], ["Te", 0.5068, 0.1901, 0.1286], ["Mo", 0.0044, 0.8559, 0.0637], ["Te", 0.6714, 0.5223, 0.9955], ["Te", 0.67, 0.5225, 0.1292], ["Mo", 0.0036, 0.3557, 0.0614], ["Te", 0.6724, 0.023, 0.9941], ["Te", 0.675, 0.03, 0.1251], ["Si", 0.5151, 0.2938, 0.2909], ["N", 0.6664, 0.1859, 0.4661], ["Al", 0.9242, 0.1735, 0.5213], ["N", 0.7752, 0.1664, 0.2686], ["N", 0.9584, 0.5629, 0.8537], ["Al", 0.0238, 0.1438, 0.3029], ["N", 0.0776, 0.3044, 0.531], ["N", 0.2777, 0.4963, 0.7413], ["N", 0.174, 0.4709, 0.6066], ["N", 0.3138, 0.9232, 0.8112], ["N", 0.4325, 0.1159, 0.413], ["N", 0.3118, 0.6486, 0.3759], ["N", 0.423, 0.5909, 0.5499], ["N", 0.1615, 0.3683, 0.3787], ["Si", 0.551, 0.2892, 0.8012], ["N", 0.5285, 0.0628, 0.3324], ["Si", 0.765, 0.8432, 0.7038], ["N", 0.8538, 0.0008, 0.6892], ["N", 0.9425, 0.0912, 0.3646], ["Al", 0.9031, 0.8365, 0.7843], ["N", 0.3899, 0.6987, 0.6509], ["N", 0.9811, 0.8321, 0.6134], ["N", 0.6668, 0.9851, 0.5105], ["Si", 0.595, 0.81, 0.2729], ["Si", 0.334, 0.2653, 0.3349], ["N", 0.0629, 0.2162, 0.6302], ["N", 0.8781, 0.0229, 0.567], ["Al", 0.1751, 0.9261, 0.8424], ["N", 0.9511, 0.0056, 0.7869], ["Al", 0.7378, 0.4999, 0.4763], ["N", 0.5619, 0.3971, 0.7559], ["Al", 0.1068, 0.0462, 0.476], ["Si", 0.3993, 0.0608, 0.7775], ["N", 0.6628, 0.3323, 0.2878], ["N", 0.2606, 0.6215, 0.8319], ["Al", 0.7883, 0.7964, 0.4764], ["N", 0.0488, 0.305, 0.2825], ["N", 0.2695, 0.6795, 0.5336], ["N", 0.0509, 0.8183, 0.7978], ["Al", 0.0735, 0.409, 0.4852], ["N", 0.242, 0.9043, 0.6229], ["N", 0.0081, 0.5224, 0.5157], ["N", 0.702, 0.7798, 0.535], ["Si", 0.7934, 0.4893, 0.2922], ["N", 0.5619, 0.1584, 0.775], ["N", 0.5012, 0.0438, 0.6462], ["N", 0.7442, 0.5518, 0.6699], ["Si", 0.9343, 0.6573, 0.8104], ["N", 0.3905, 0.1662, 0.3159], ["N", 0.8242, 0.2322, 0.541], ["N", 0.3618, 0.954, 0.5269], ["Al", 0.5568, 0.9315, 0.3368], ["Al", 0.6668, 0.3963, 0.7047], ["Al", 0.252, 0.3345, 0.4312], ["N", 0.8, 0.2789, 0.8353], ["N", 0.918, 0.5796, 0.7561], ["N", 0.3944, 0.1913, 0.6109], ["Si", 0.1522, 0.3258, 0.5851], ["N", 0.7043, 0.8373, 0.7633], ["N", 0.5538, 0.9385, 0.407], ["Al", 0.0813, 0.5328, 0.8309], ["Al", 0.3967, 0.3897, 0.7341], ["Si", 0.1875, 0.8465, 0.4086], ["Si", 0.0052, 0.8869, 0.6744], ["N", 0.395, 0.1799, 0.8126], ["N", 0.521, 0.8463, 0.8079], ["N", 0.6626, 0.9148, 0.2239], ["N", 0.7312, 0.4295, 0.5378], ["N", 0.6442, 0.3069, 0.6408], ["Al", 0.5807, 0.6304, 0.556], ["N", 0.1136, 0.1817, 0.4481], ["Al", 0.1763, 0.8414, 0.7456], ["Al", 0.8638, 0.3937, 0.5519], ["Si", 0.8052, 0.6644, 0.3866], ["Al", 0.3421, 0.7922, 0.795], ["Al", 0.3393, 0.6549, 0.3121], ["N", 0.3137, 0.3538, 0.8058], ["Al", 0.4621, 0.5271, 0.2787], ["N", 0.0587, 0.2292, 0.7297], ["Si", 0.9179, 0.0892, 0.7426], ["N", 0.4011, 0.2107, 0.4982], ["N", 0.9136, 0.4609, 0.2818], ["Si", 0.4458, 0.2607, 0.4347], ["N", 0.3164, 0.011, 0.7211], ["N", 0.7351, 0.253, 0.3771], ["Al", 0.978, 0.9371, 0.5646], ["Al", 0.3935, 0.354, 0.6335], ["Si", 0.0901, 0.7776, 0.6286], ["N", 0.2903, 0.8273, 0.4449], ["N", 0.7726, 0.5342, 0.3524], ["N", 0.0948, 0.6431, 0.6115], ["N", 0.6497, 0.7363, 0.6656], ["Al", 0.8909, 0.1057, 0.631], ["N", 0.6491, 0.4016, 0.8437], ["Si", 0.9956, 0.5612, 0.4501], ["Si", 0.9127, 0.2465, 0.8205], ["N", 0.308, 0.5059, 0.2885], ["Si", 0.0336, 0.1011, 0.8333], ["Si", 0.5467, 0.7947, 0.6563], ["N", 0.8999, 0.4102, 0.6207], ["Al", 0.3433, 0.034, 0.4714], ["N", 0.7714, 0.6492, 0.4477], ["Al", 0.8875, 0.6578, 0.7054], ["Si", 0.8104, 0.2796, 0.4351], ["N", 0.7874, 0.3368, 0.7176], ["N", 0.0326, 0.7153, 0.4329], ["N", 0.1993, 0.2329, 0.3099], ["N", 0.1803, 0.0449, 0.5462], ["Al", 0.7552, 0.7041, 0.2915], ["N", 0.8232, 0.7828, 0.3507], ["N", 0.4566, 0.7696, 0.4747], ["Si", 0.3489, 0.8218, 0.5013], ["Si", 0.6181, 0.8941, 0.4563], ["N", 0.602, 0.6765, 0.2714], ["Si", 0.3836, 0.0435, 0.3503], ["Al", 0.2728, 0.6239, 0.7024], ["N", 0.1607, 0.0875, 0.848], ["Si", 0.1183, 0.3905, 0.7376], ["Si", 0.1859, 0.3672, 0.3116], ["N", 0.362, 0.3018, 0.3976], ["N", 0.4787, 0.4814, 0.6787], ["Si", 0.3127, 0.1976, 0.5564], ["N", 0.8425, 0.4431, 0.4417], ["Si", 0.0582, 0.4919, 0.6336], ["N", 0.2879, 0.3142, 0.5779], ["N", 0.6216, 0.9042, 0.6081], ["N", 0.1518, 0.8455, 0.9], ["Al", 0.5919, 0.2746, 0.5069], ["Al", 0.9464, 0.4582, 0.738], ["Si", 0.117, 0.6514, 0.5482], ["N", 0.5184, 0.5978, 0.8135], ["Si", 0.6771, 0.1285, 0.5238], ["N", 0.4607, 0.8018, 0.2927], ["Si", 0.0164, 0.2029, 0.4078], ["N", 0.0228, 0.3949, 0.7871], ["N", 0.9316, 0.2494, 0.4472], ["N", 0.0616, 0.781, 0.6908], ["N", 0.2812, 0.768, 0.7299], ["Al", 0.7286, 0.2219, 0.771], ["N", 0.1726, 0.9523, 0.4495], ["N", 0.1072, 0.0389, 0.6804], ["N", 0.8083, 0.1229, 0.7711], ["Al", 0.8073, 0.9257, 0.3697], ["N", 0.5779, 0.1624, 0.555], ["N", 0.111, 0.7871, 0.5346], ["Si", 0.2117, 0.5166, 0.4054], ["N", 0.2776, 0.4912, 0.4604], ["Al", 0.7182, 0.3941, 0.3913], ["N", 0.8033, 0.6774, 0.8144], ["Al", 0.9176, 0.3177, 0.2716], ["Si", 0.2354, 0.9328, 0.5612], ["Si", 0.6188, 0.5823, 0.6557], ["Al", 0.6791, 0.1964, 0.3116], ["N", 0.8017, 0.6078, 0.2575], ["Si", 0.7805, 0.2927, 0.6546], ["N", 0.0835, 0.4875, 0.697], ["N", 0.6, 0.3691, 0.4424], ["N", 0.0864, 0.5114, 0.4286], ["Si", 0.2873, 0.218, 0.8261], ["N", 0.5771, 0.9156, 0.6994], ["Al", 0.3597, 0.915, 0.6761], ["N", 0.7336, 0.8741, 0.4327], ["Al", 0.6566, 0.9617, 0.759], ["Al", 0.6433, 0.5351, 0.8096], ["Si", 0.6241, 0.0189, 0.6487], ["Si", 0.1301, 0.1886, 0.681], ["N", 0.4618, 0.3907, 0.2993], ["Al", 0.2804, 0.0999, 0.6729], ["Si", 0.3624, 0.6169, 0.4998], ["Al", 0.5831, 0.1075, 0.4057], ["N", 0.5994, 0.5262, 0.595], ["N", 0.8777, 0.8045, 0.7145], ["N", 0.702, 0.9275, 0.3168], ["N", 0.9609, 0.8873, 0.4961], ["Si", 0.0519, 0.8193, 0.4817], ["Si", 0.776, 0.0282, 0.2642], ["Al", 0.3938, 0.7909, 0.4114], ["Al", 0.8012, 0.4176, 0.8554], ["Al", 0.3383, 0.5135, 0.8059], ["Si", 0.5841, 0.7456, 0.7984], ["Si", 0.7126, 0.9148, 0.5571], ["N", 0.914, 0.0265, 0.2581], ["N", 0.2543, 0.902, 0.3538], ["Al", 0.3234, 0.6126, 0.594], ["N", 0.2904, 0.2586, 0.6898], ["N", 0.0006, 0.2059, 0.854], ["Si", 0.5243, 0.169, 0.6117], ["Al", 0.7028, 0.4619, 0.6033], ["N", 0.7674, 0.1504, 0.6466], ["H", 0.5985, 0.9372, 0.2112], ["H", 0.0001, 0.5386, 0.285], ["H", 0.8173, 0.6116, 0.2205], ["H", 0.9452, 0.033, 0.2226], ["H", 0.2159, 0.8883, 0.9273], ["H", 0.2866, 0.6513, 0.868], ["H", 0.5325, 0.8788, 0.8438], ["H", 0.0648, 0.8025, 0.9151]]}, "structure_after_r2scan": {"lattice_angstrom": [[12.271, 0.0, 0.0], [-6.135, 10.627, 0.0], [0.0, 0.0, 26.835]], "sites_fractional": [["Mo", 0.1454, 0.7123, 0.0615], ["Te", 0.8125, 0.3816, 0.9924], ["Te", 0.8117, 0.3785, 0.1277], ["Mo", 0.3138, 0.049, 0.0616], ["Te", 0.9765, 0.71, 0.9953], ["Te", 0.979, 0.7132, 0.1282], ["Mo", 0.146, 0.2141, 0.0612], ["Te", 0.8135, 0.8798, 0.9936], ["Te", 0.8143, 0.88, 0.1277], ["Mo", 0.313, 0.5471, 0.061], ["Te", 0.9804, 0.2134, 0.9933], ["Te", 0.9795, 0.2143, 0.1281], ["Mo", 0.4833, 0.8799, 0.0621], ["Te", 0.1465, 0.5473, 0.9937], ["Te", 0.1451, 0.5453, 0.128], ["Mo", 0.4782, 0.3797, 0.0607], ["Te", 0.1468, 0.0471, 0.994], ["Te", 0.1456, 0.0468, 0.1282], ["Mo", 0.6463, 0.7133, 0.0612], ["Te", 0.3118, 0.3801, 0.9936], ["Te", 0.3127, 0.3806, 0.1283], ["Mo", 0.8149, 0.0478, 0.0606], ["Te", 0.4807, 0.7137, 0.9941], ["Te", 0.4798, 0.7118, 0.1289], ["Mo", 0.6449, 0.2162, 0.0591], ["Te", 0.318, 0.8815, 0.9975], ["Te", 0.3141, 0.8805, 0.1284], ["Mo", 0.8105, 0.5447, 0.0617], ["Te", 0.4766, 0.2137, 0.9927], ["Te", 0.4804, 0.2152, 0.1281], ["Mo", 0.9805, 0.8798, 0.0605], ["Te", 0.6457, 0.5466, 0.994], ["Te", 0.6439, 0.5455, 0.1282], ["Mo", 0.9787, 0.3795, 0.0602], ["Te", 0.6472, 0.0469, 0.9936], ["Te", 0.6492, 0.054, 0.1256], ["Si", 0.5226, 0.2931, 0.2912], ["N", 0.6731, 0.182, 0.4658], ["Al", 0.9305, 0.17, 0.5224], ["N", 0.7819, 0.1651, 0.2689], ["N", 0.9614, 0.5603, 0.856], ["Al", 0.03, 0.1411, 0.3025], ["N", 0.0847, 0.2999, 0.5313], ["N", 0.2834, 0.4916, 0.7422], ["N", 0.1778, 0.4669, 0.6067], ["N", 0.3156, 0.9182, 0.8135], ["N", 0.4388, 0.1134, 0.4128], ["N", 0.322, 0.6447, 0.3761], ["N", 0.4293, 0.5865, 0.5507], ["N", 0.1686, 0.3648, 0.3787], ["Si", 0.5526, 0.2841, 0.8025], ["N", 0.534, 0.0597, 0.3322], ["Si", 0.7684, 0.839, 0.7049], ["N", 0.8583, 0.9967, 0.6904], ["N", 0.947, 0.0877, 0.3639], ["Al", 0.906, 0.8314, 0.7851], ["N", 0.3935, 0.6937, 0.6517], ["N", 0.9845, 0.8275, 0.6137], ["N", 0.6711, 0.9811, 0.511], ["Si", 0.5983, 0.8091, 0.2706], ["Si", 0.3409, 0.2636, 0.3344], ["N", 0.0677, 0.2129, 0.6317], ["N", 0.8838, 0.02, 0.5677], ["Al", 0.1754, 0.9235, 0.8437], ["N", 0.9521, 0.9998, 0.7887], ["Al", 0.7462, 0.4973, 0.4767], ["N", 0.564, 0.3916, 0.7571], ["Al", 0.1134, 0.0425, 0.4759], ["Si", 0.401, 0.055, 0.7791], ["N", 0.6691, 0.3292, 0.2859], ["N", 0.2628, 0.618, 0.8328], ["Al", 0.7949, 0.7939, 0.476], ["N", 0.0549, 0.3021, 0.2828], ["N", 0.2754, 0.6758, 0.5342], ["N", 0.0542, 0.8144, 0.7981], ["Al", 0.0812, 0.4051, 0.4851], ["N", 0.2457, 0.9004, 0.6236], ["N", 0.0144, 0.5181, 0.5158], ["N", 0.7075, 0.7782, 0.5342], ["Si", 0.798, 0.4862, 0.2917], ["N", 0.564, 0.153, 0.7776], ["N", 0.5052, 0.0387, 0.6466], ["N", 0.7498, 0.5469, 0.672], ["Si", 0.9386, 0.6525, 0.8112], ["N", 0.3983, 0.1654, 0.3161], ["N", 0.8297, 0.2278, 0.5417], ["N", 0.3663, 0.95, 0.5272], ["Al", 0.5613, 0.928, 0.3363], ["Al", 0.6672, 0.3904, 0.7049], ["Al", 0.2585, 0.3308, 0.4306], ["N", 0.8036, 0.2767, 0.8362], ["N", 0.9323, 0.5778, 0.7572], ["N", 0.3974, 0.1845, 0.6116], ["Si", 0.1569, 0.3212, 0.5859], ["N", 0.7072, 0.833, 0.7646], ["N", 0.5609, 0.9353, 0.4067], ["Al", 0.0824, 0.5284, 0.8311], ["Al", 0.4017, 0.3854, 0.7344], ["Si", 0.1943, 0.843, 0.4091], ["Si", 0.0071, 0.8809, 0.6748], ["N", 0.3955, 0.1752, 0.8124], ["N", 0.5243, 0.8426, 0.8095], ["N", 0.6699, 0.9165, 0.2224], ["N", 0.7386, 0.4254, 0.538], ["N", 0.6483, 0.3025, 0.6412], ["Al", 0.5884, 0.63, 0.5565], ["N", 0.1206, 0.177, 0.4469], ["Al", 0.1781, 0.8358, 0.7461], ["Al", 0.8703, 0.3893, 0.5521], ["Si", 0.802, 0.6577, 0.3853], ["Al", 0.3446, 0.7881, 0.796], ["Al", 0.3453, 0.6524, 0.3116], ["N", 0.317, 0.3503, 0.8076], ["Al", 0.467, 0.525, 0.2771], ["N", 0.0622, 0.2235, 0.7312], ["Si", 0.9211, 0.0845, 0.7438], ["N", 0.4048, 0.2058, 0.4982], ["N", 0.9193, 0.4587, 0.2824], ["Si", 0.4525, 0.2582, 0.4347], ["N", 0.3194, 0.005, 0.7225], ["N", 0.74, 0.2502, 0.3769], ["Al", 0.9844, 0.9342, 0.5647], ["Al", 0.3939, 0.3418, 0.6352], ["Si", 0.0938, 0.7734, 0.6291], ["N", 0.2997, 0.8256, 0.4443], ["N", 0.7746, 0.5283, 0.3521], ["N", 0.0988, 0.6384, 0.6121], ["N", 0.652, 0.7301, 0.6677], ["Al", 0.8951, 0.1015, 0.6319], ["N", 0.6491, 0.3956, 0.8456], ["Si", 0.0027, 0.5573, 0.4501], ["Si", 0.9146, 0.2413, 0.8214], ["N", 0.3131, 0.5032, 0.2879], ["Si", 0.0346, 0.0957, 0.835], ["Si", 0.5506, 0.7896, 0.6571], ["N", 0.9041, 0.4058, 0.6215], ["Al", 0.3505, 0.0306, 0.4713], ["N", 0.7762, 0.6453, 0.4472], ["Al", 0.8925, 0.6528, 0.7074], ["Si", 0.8169, 0.2765, 0.435], ["N", 0.7887, 0.3309, 0.7187], ["N", 0.0416, 0.7121, 0.434], ["N", 0.2055, 0.2299, 0.3095], ["N", 0.1842, 0.0404, 0.5468], ["Al", 0.7595, 0.7033, 0.2889], ["N", 0.8231, 0.7768, 0.3493], ["N", 0.4627, 0.7652, 0.475], ["Si", 0.3538, 0.8179, 0.5012], ["Si", 0.6247, 0.8908, 0.4565], ["N", 0.6059, 0.6753, 0.2688], ["Si", 0.3895, 0.0413, 0.35], ["Al", 0.2763, 0.6188, 0.7031], ["N", 0.1627, 0.0825, 0.8487], ["Si", 0.1236, 0.3852, 0.7389], ["Si", 0.1922, 0.3642, 0.3114], ["N", 0.3704, 0.3011, 0.3972], ["N", 0.4847, 0.4723, 0.6778], ["Si", 0.3171, 0.1927, 0.5566], ["N", 0.8494, 0.4399, 0.4414], ["Si", 0.0627, 0.4873, 0.6343], ["N", 0.2927, 0.3091, 0.5791], ["N", 0.628, 0.8996, 0.6091], ["N", 0.1402, 0.8469, 0.9033], ["Al", 0.599, 0.2716, 0.5068], ["Al", 0.9491, 0.45, 0.7384], ["Si", 0.1226, 0.6467, 0.5487], ["N", 0.5223, 0.5938, 0.8152], ["Si", 0.6829, 0.1253, 0.5238], ["N", 0.4642, 0.8002, 0.2916], ["Si", 0.022, 0.1985, 0.4074], ["N", 0.0263, 0.3886, 0.788], ["N", 0.9389, 0.247, 0.4471], ["N", 0.0643, 0.7762, 0.6912], ["N", 0.285, 0.7634, 0.7307], ["Al", 0.7305, 0.2174, 0.7724], ["N", 0.1799, 0.9487, 0.45], ["N", 0.1105, 0.0325, 0.6811], ["N", 0.811, 0.1184, 0.7727], ["Al", 0.8111, 0.9218, 0.3686], ["N", 0.5824, 0.1584, 0.5549], ["N", 0.1163, 0.7826, 0.5353], ["Si", 0.2195, 0.5132, 0.4054], ["N", 0.2836, 0.4863, 0.4609], ["Al", 0.7242, 0.3911, 0.3919], ["N", 0.8069, 0.671, 0.8139], ["Al", 0.9244, 0.3158, 0.2722], ["Si", 0.2402, 0.929, 0.5616], ["Si", 0.6255, 0.5778, 0.6559], ["Al", 0.6841, 0.1939, 0.3112], ["N", 0.8049, 0.6038, 0.2568], ["Si", 0.7838, 0.288, 0.6555], ["N", 0.0873, 0.4808, 0.6979], ["N", 0.6065, 0.3658, 0.4437], ["N", 0.0949, 0.5094, 0.4286], ["Si", 0.2882, 0.2129, 0.8262], ["N", 0.5812, 0.9106, 0.7003], ["Al", 0.3641, 0.9096, 0.677], ["N", 0.7401, 0.8714, 0.4323], ["Al", 0.6588, 0.9569, 0.7606], ["Al", 0.6455, 0.5296, 0.8106], ["Si", 0.6283, 0.014, 0.6495], ["Si", 0.1331, 0.1821, 0.6823], ["N", 0.4677, 0.3892, 0.2984], ["Al", 0.2828, 0.0918, 0.6733], ["Si", 0.369, 0.6127, 0.5004], ["Al", 0.5895, 0.1043, 0.4052], ["N", 0.6168, 0.5318, 0.5946], ["N", 0.8808, 0.7995, 0.7156], ["N", 0.7057, 0.9243, 0.3156], ["N", 0.967, 0.8833, 0.4962], ["Si", 0.0583, 0.8156, 0.482], ["Si", 0.7822, 0.0269, 0.2638], ["Al", 0.4021, 0.7865, 0.4117], ["Al", 0.8021, 0.4132, 0.8584], ["Al", 0.3419, 0.5099, 0.8074], ["Si", 0.5875, 0.7418, 0.7999], ["Si", 0.7185, 0.9122, 0.5573], ["N", 0.9198, 0.0237, 0.2578], ["N", 0.2597, 0.9001, 0.354], ["Al", 0.3282, 0.6076, 0.5944], ["N", 0.2933, 0.2509, 0.6917], ["N", 0.0005, 0.1994, 0.8558], ["Si", 0.5291, 0.164, 0.6118], ["Al", 0.7111, 0.4588, 0.6036], ["N", 0.7715, 0.1459, 0.6473], ["H", 0.6107, 0.942, 0.207], ["H", 0.0051, 0.5373, 0.2855], ["H", 0.8242, 0.6082, 0.2201], ["H", 0.9512, 0.0301, 0.2223], ["H", 0.2123, 0.8349, 0.9153], ["H", 0.288, 0.6479, 0.869], ["H", 0.5336, 0.8739, 0.8455], ["H", 0.0656, 0.7581, 0.8993]]}, "definitions": "The barrier for holes is the channel's valence edge less the insulator's, and that for electrons is the insulator's conduction edge less the channel's. By our own rule, the glass's valence edge passes over one filled level for every 20 anions, which in oxides usually puts it 0.2 to 0.7 eV under the highest, and with nitrogen can put it further. Its conduction edge passes over up to as many empty levels that are spread over fewer than ten atoms.", "notes_on_the_results": {"caveats": ["The barriers rest on the dipoles of the film's faces, which the potential and the assumed amount of hydrogen set, and the standard errors leave that out. The potential feels no long-range field, and nothing keeps a film unpolarised. So a stack's barriers are for the film's middle, between faces whose own can differ by up to 1 eV in the stacks that count. An insulator that is grown on a sheet may meet it quite differently, and its screening of the sheet's gap isn't included."]}, "run_times": ["r²SCAN and HSE06 on the channel in our DFT code, 2 runs (3 to 12 atoms): 17 to 235 s each on 16 vCPUs (AMD EPYC, Intel Xeon).", "melt, quench and vibrations of the glass with PET-MAD, 6 runs (130 atoms): 1,259 to 3,785 s each on 4 vCPUs (AMD EPYC, Intel Xeon).", "r²SCAN relaxation of the glass in our DFT code, 5 runs (130 atoms): 117 to 394 s each on 16 vCPUs (AMD EPYC, Intel Xeon).", "levels of the glass in our DFT code, once with HSE06 and twice with dielectric-dependent PBE0, 5 runs (130 atoms): 137 to 277 s each on 16 vCPUs (AMD EPYC, Intel Xeon).", "r²SCAN relaxation of the glass in our DFT code, with no result: 255 s on 16 vCPUs (Intel Xeon).", "melt and quench of the film with PET-MAD, 16 runs (197 atoms): 2,802 to 4,890 s each on 4 vCPUs (AMD EPYC).", "relaxation of the sheet on the film with PET-MAD and D3, 16 runs (233 atoms): 451 to 1,094 s each on 4 vCPUs (AMD EPYC).", "r²SCAN+rVV10 relaxation of the stack in our DFT code, 16 runs (233 atoms): 116 to 344 s each on 16 vCPUs (AMD EPYC, Intel Xeon)."]}